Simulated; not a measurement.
{"property": "capture of carriers at a defect's level", "host": "4H-SiC", "formula": "SiC", "space_group": "P6_3mc", "defect": "vanadium (V, which isn't a vacancy) on a site of Si next to a vacancy of Si", "symbol": "V_Si–v_Si", "level": "(0/-1)", "lies_on": "the hexagonal site of Si and the quasi-cubic site of Si", "series": ["Capture at the levels of V_Si–v_Si in 4H-SiC", "Capture at the (0/-1) level of V_Si in 4H-SiC, alone and with a neighbouring defect", "Capture at the (0/-1) level of v_Si in 4H-SiC, alone and with a neighbouring defect"], "method": "Every value is calculated by DFT, and not measured, in our plane-wave PAW DFT code. Each is under its method's name: the screened hybrid HSE06; DD-r²SCAN, which is r²SCAN with a share of 1/ε∞ = 0.151 of unscreened exact exchange; the middle-range hybrid HISS; or plain r²SCAN, whose gap is too narrow. The cell has 160 sites, on r²SCAN's lattice, with a shifted 2×2×2 k-mesh and smooth cutoffs centred on 390 eV (HSE06, DD-r²SCAN, HISS and r²SCAN). Each charge's start came from a search of many sites, shapes and spins in r²SCAN and HSE06, on an earlier build. HSE06 relaxed those starts. To find two states that a downhill path joins, one charge's structure is then given the other charge and relaxed. Each method relaxed both states at those spins, and followed each along the line through the minima, with closed shells kept unpolarised. Lower electronic states were searched for at both minima's structures, and not at the other points. The points take a looser SCF tolerance than the default, which moved a test's energy by under 0.2 meV. Where the carrier leaves its orbital on the defect, the difference of the two curves is extended as a straight line. Levels have Kumagai and Oba's correction (Phys. Rev. B 89, 195205), and count from that method's own band edges. The ions beyond the cell are added, as a second vibration that a point charge displaces, to the relaxation energies, Huang–Rhys factors, light, barriers and cross-sections. Cross-sections follow Alkauskas, Yan and Van de Walle (Phys. Rev. B 90, 075202), on each method's anharmonic curves. All take HSE06's electron–phonon coupling with the bands within 26 meV of the edge, uncorrected for the cell's charge, and a point charge's Sommerfeld factor at HSE06's harmonic mean mass. That analysis is by our own code. There is no spin–orbit coupling, dispersion term, vibrational entropy or narrowing of the gap by vibrations.", "lab_check": {"result": "This kind missed most of the marks that were set before it was compared with measurements. Only its levels passed. The figures are HSE06's, mostly for Si, Ge and GaN, and no gate oxide or silicon nitride was checked.", "levels": "Passed in HSE06 and DD-r²SCAN, and missed in the other two. 55 of 57 were found, and missed by 0.13 eV on average (10% of the gap), and by up to 0.67. DD-r²SCAN's missed by 0.13, HISS's by 0.18 and r²SCAN's by 0.28. Differences within a host missed by 0.14 eV, which is 90% of their mean size, though those over 0.2 eV had the right sign in 93% of pairs. The only three in oxides (Ga₂O₃ and ZnO) were all about 0.4 eV too shallow (34 to 71% of their depth). HSE06's gaps of GaN and AlN are 8% too narrow, and the other hybrids' 5 to 16% too wide. Oxides' gaps may be further off.", "relaxation_energies": "Missed. 20 were too large by 0.17 eV on average (53% of the measured mean), as an offset and not a factor, and the other hybrids' were larger still. In GaN about 0.07 eV of that comes from how the measured ones are defined. Changes within a host were good to 28%, and those over 0.1 eV had the right sign in 96% of pairs. Ten phonon energies were 37% too low, largely as they leave out the ions beyond the cell.", "light": "Missed. All 16 energies were too low, by 0.45 eV on average (17%; DD-r²SCAN's missed by 12% and HISS's by 11%) and by up to 1.3 in ZnO, though changes over 0.2 eV within a host all had the right sign. Ten widths in GaN were within 11% on average, but their order was unreliable.", "cross_sections": "Missed badly. 30 of 44 got a value. The 16 that release under three times their relaxation energy were off by a median factor of 10, and by up to 10⁵. The other 14 were off by a median factor of about 6,000, and by up to 10¹⁰ or more, nearly all too low, as were all 7 at attractive centres.", "barriers": "Missed. The cross-sections' own had a value for only 11, which missed by 0.02 eV on average, or as much as their size. Of the 16 classical barriers on the curves, 8 were under 0.1 eV, and the rest were 0.12 to 2.3 eV. So a high barrier or a small cross-section here doesn't show that the real capture is slow."}, "known_error": "A random sample, of 69 levels of 25 defects, was repeated in HSE06 in a cell about twice as large, at one k-point. In gaps over 2 eV the levels moved by 0.3% of the gap on average, the relaxation energies by 1.5% of their mean and the barriers by 5% of theirs. In narrower gaps those were 1.3%, 7% and 27%, the last mostly in a few cases. Cross-sections typically moved under twofold, but at worst by over 10⁵ (in Ge). By the later, fuller set of those repeats, about one in nine distances between the minima, and one in seven Huang–Rhys factors, moved by 10% or more. Searching 26 crossings in all coordinates changed their barriers by about 20% of their mean, and lowered 5 by over 0.1 eV. In a small cell, VASP's HSE06 repeated 172 sums of the two relaxation energies to 0.3% of their mean in the wider gaps, and to 0.5% in the narrower. In one more it ended in another electronic state, and was 55% higher. A barrier that rests on an extended curve is rough. Searching 61 defects again, with three times the random moves, found a lower state at 7 of their 183 stable charges (4%).", "definitions": "Q is the mass-weighted distance along the straight line from the higher charge's minimum (x = 0) to the lower's (x = 1). A charge's relaxation energy is its energy at the other's structure above its own minimum. Its phonon energy is from the cell's curvature along Q about that minimum, and its Huang–Rhys factor counts the phonons in its relaxation. A barrier on the curves is the least classical energy at which the two states meet, with the carrier at its band's edge. Tunnelling or a crossing off the line can make a real activation energy far lower, and a repulsive centre's field adds to it. Marcus's is (released − λ)²/4λ, for the mean relaxation energy λ, where the two are within twofold. A capture is inverted if it releases more than the final charge's relaxation energy. Light's energies are vertical ones, between the level and that band's edge. They're given where they lie in the gap and both charges keep the carrier on the defect, and don't show that it glows. A width is at half height, for a Gaussian. It takes one vibration along the line for all those in the cell, and so is narrower than they would give wherever soft and stiff ones both take part. A cross-section is for direct capture by many phonons alone, into one final structure, and is the coefficient over √(3kT/m), with the density-of-states mass. It leaves out capture through excited or hydrogen-like states, other vibrations, Auger capture and light, so a real one can be far larger. The carrier is taken to be in its band, though many oxides trap holes by themselves. A host's atom between the sites, with an empty site beside it, has sometimes just swung aside by about 1 Å, with its bonds whole. A small v is a vacancy.", "notes_with_values_in_HSE06_unless_they_name_another_method": ["Some of these results are doubtful; see the notes after them."], "band_gap_eV": {"HSE06": 3.14, "DD-r²SCAN": 3.5, "HISS": 3.68, "r²SCAN": 2.61}, "level_above_valence_band_eV": {"HSE06": 1.55, "DD-r²SCAN": 1.78, "HISS": 1.98, "r²SCAN": 1.16}, "distance_between_the_minima_u½Å": {"HSE06": 0.72, "DD-r²SCAN": 0.7, "HISS": 0.79, "r²SCAN": 0.65}, "longest_move_of_an_atom_Å": {"HSE06": 0.07, "DD-r²SCAN": 0.07, "HISS": 0.07, "r²SCAN": 0.06}, "part_of_each_relaxation_energy_from_ions_beyond_the_cell_eV": 0.09, "states": [{"charge": 0, "net_spin_μB": 1, "structure_in_HSE06": "One V lies on a 4-fold site of Si, with 4 C at 1.78 to 2.00 Å. A 4-fold site of Si is empty, 2.99 Å from the V.", "relaxation_energy_eV": {"HSE06": 0.27, "DD-r²SCAN": 0.27, "HISS": 0.31, "r²SCAN": 0.24}, "phonon_energy_meV": {"HSE06": 54, "DD-r²SCAN": 56, "HISS": 56, "r²SCAN": 55}, "Huang_Rhys_factor": {"HSE06": 4.0, "DD-r²SCAN": 4.0, "HISS": 4.6, "r²SCAN": 3.5}}, {"charge": -1, "net_spin_μB": 2, "structure_in_HSE06": "One V lies on a 4-fold site of Si, with 4 C at 1.76 to 2.01 Å. A 4-fold site of Si is empty, 2.99 Å from the V.", "relaxation_energy_eV": {"HSE06": 0.26, "DD-r²SCAN": 0.26, "HISS": 0.3, "r²SCAN": 0.24}, "phonon_energy_meV": {"HSE06": 53, "DD-r²SCAN": 55, "HISS": 53, "r²SCAN": 55}, "Huang_Rhys_factor": {"HSE06": 4.0, "DD-r²SCAN": 3.9, "HISS": 4.7, "r²SCAN": 3.5}}], "electron_capture": {"reaction": "V_Si–v_Si(0) + e⁻ → V_Si–v_Si(-1)", "centre": "neutral", "energy_released_eV": {"HSE06": 1.59, "DD-r²SCAN": 1.73, "HISS": 1.7, "r²SCAN": 1.45}, "barrier_rests_on_an_extended_curve_in": "HSE06 and DD-r²SCAN", "barrier_on_the_curves_eV": {"DD-r²SCAN": "over 2.5"}, "Marcus's_barrier_eV": {"HSE06": 1.65, "DD-r²SCAN": 2.0, "HISS": 1.61, "r²SCAN": 1.51}, "emitted_light_eV": {"HSE06": 1.32, "DD-r²SCAN": 1.46, "HISS": 1.4, "r²SCAN": 1.21}, "its_width_at_0_K_eV": {"HSE06": 0.33, "DD-r²SCAN": 0.33, "HISS": 0.34, "r²SCAN": 0.33}, "absorbed_light_that_frees_the_carrier_eV": {"HSE06": 1.85, "DD-r²SCAN": 2.0, "HISS": 2.01, "r²SCAN": 1.69}, "doubts_on_the_cross_section": "In HSE06 the capture releases over three times its relaxation energy, where one vibration gives far too little, and other routes usually take over.", "direct_multiphonon_cross_section_at_300_K_cm²": {"HSE06": "under 1e-24", "DD-r²SCAN": "under 1e-24", "HISS": "under 1e-24", "r²SCAN": 3.4e-24}, "in_HSE06": {"coupling_eV_per_u½Å": 0.0031, "coupling_taken_at": "V_Si–v_Si(-1)", "Sommerfeld_factor_at_300_K": 1.0}}, "hole_capture": {"reaction": "V_Si–v_Si(-1) + h⁺ → V_Si–v_Si(0)", "centre": "attractive", "energy_released_eV": {"HSE06": 1.55, "DD-r²SCAN": 1.78, "HISS": 1.98, "r²SCAN": 1.16}, "barrier_on_the_curves_eV": {"HISS": "over 2.5"}, "Marcus's_barrier_eV": {"HSE06": 1.56, "DD-r²SCAN": 2.14, "HISS": 2.31, "r²SCAN": 0.87}, "emitted_light_eV": {"HSE06": 1.29, "DD-r²SCAN": 1.51, "HISS": 1.67, "r²SCAN": 0.92}, "its_width_at_0_K_eV": {"HSE06": 0.33, "DD-r²SCAN": 0.34, "HISS": 0.34, "r²SCAN": 0.32}, "absorbed_light_that_frees_the_carrier_eV": {"HSE06": 1.82, "DD-r²SCAN": 2.04, "HISS": 2.28, "r²SCAN": 1.4}, "doubts_on_the_cross_section": "In HSE06 the capture releases over three times its relaxation energy, where one vibration gives far too little, and other routes usually take over. An attractive centre often captures much faster through its hydrogen-like states.", "direct_multiphonon_cross_section_at_300_K_cm²": {"HSE06": 3.9e-21, "DD-r²SCAN": 6e-23, "HISS": 1.5e-24, "r²SCAN": 2e-18}, "its_range_among_the_hybrids_in_decades": 3.4, "in_HSE06": {"coupling_eV_per_u½Å": 0.032, "coupling_taken_at": "V_Si–v_Si(0)", "Sommerfeld_factor_at_300_K": 13.0, "coefficient_at_300_K_cm³_per_s": 3.6e-14, "cross_section_cm²": {"150 K": 3.9e-21, "450 K": 7.8e-21}, "its_activation_energy_near_300_K_eV": 0.02}}, "agreement_between_methods": {"the_level_lies": {"in the gap's lower half": "HSE06 and r²SCAN", "in the gap's upper half": "DD-r²SCAN and HISS"}, "the_lower_barrier_on_the_curves_is": {"the hole's": "HSE06, DD-r²SCAN and r²SCAN", "the electron's": "HISS"}, "the_electron's_capture_is": {"inverted": "HSE06, DD-r²SCAN, HISS and r²SCAN"}, "the_hole's_capture_is": {"inverted": "HSE06, DD-r²SCAN, HISS and r²SCAN"}, "range_of_λ_among_the_hybrids_as_percent_of_its_mean": 14}, "atoms_in_HSE06": {"bonds_and_near_distances_that_change_most_Å_from_0_to_-1": ["C7–C6 3.433 → 3.322", "C6–C5 3.405 → 3.295", "C7–C5 3.413 → 3.320", "Si5–C5 1.848 → 1.827", "Si4–C6 1.848 → 1.828", "Si1–C5 1.848 → 1.828", "C5–Si2 1.848 → 1.829", "Si3–C6 1.846 → 1.829", "C4–V1 1.995 → 2.012"], "shortest_distances_between_a_vacancy's_neighbours_Å": ["C–C 3.40 → 3.29 (3.08 in the perfect crystal)", "C–C 3.41 → 3.32 (3.08 in the perfect crystal)", "C–C 3.43 → 3.32 (3.08 in the perfect crystal)", "C–C 3.40 → 3.40 (3.09 in the perfect crystal)", "C–C 3.42 → 3.41 (3.09 in the perfect crystal)", "C–C 3.42 → 3.41 (3.09 in the perfect crystal)"], "columns": "atom | place at x = 0, in Å from the defect's middle | move to x = 1, in Å | moments at x = 0 and 1, in μB | Bader charges likewise", "nearest_atoms": ["V1 | -0.76 -0.44 1.21 | 0.00 0.00 -0.01 | 0.00 -0.09 | 1.70 1.69", "C1 | 0.75 0.43 0.87 | 0.00 0.00 0.05 | 0.04 0.07 | -2.00 -1.98", "C2 | -0.76 -2.30 0.67 | 0.00 -0.01 0.00 | 0.00 0.00 | -2.53 -2.55", "C3 | -2.37 0.49 0.67 | 0.00 0.01 0.00 | 0.00 0.00 | -2.54 -2.55", "C4 | -0.78 -0.45 3.21 | -0.01 0.00 0.01 | 0.00 0.00 | -2.53 -2.55", "C6 | 2.48 -0.54 -1.91 | -0.06 0.03 0.02 | 0.57 0.42 | -2.25 -2.43", "C7 | -0.96 -0.55 -1.90 | 0.05 0.02 0.01 | 0.57 0.46 | -2.26 -2.38", "Si1 | 2.32 3.10 -1.20 | -0.03 -0.02 -0.01 | -0.05 0.04 | 2.87 2.86", "Si2 | -0.79 3.10 -1.20 | 0.03 -0.02 -0.01 | -0.05 0.04 | 2.87 2.86", "Si4 | 2.30 -0.44 -3.75 | -0.01 0.00 0.03 | 0.05 0.03 | 2.88 2.88", "Si5 | 0.76 2.21 -3.75 | 0.00 -0.01 0.04 | -0.05 0.03 | 2.88 2.88"]}, "curves_in_HSE06": {"columns": "x | Q in u½Å | the cell's energy in eV above its own minimum, of V_Si–v_Si(0) | of V_Si–v_Si(-1). Brackets mark a point that the curve leaves out, as one charge's electrons are changing their state there or before it, and a dash one that wasn't obtained.", "points": ["-3.78 | -2.71 | 2.598 | (3.401)", "-2.78 | -1.99 | 1.400 | (2.172)", "-1.82 | -1.31 | 0.602 | 1.371", "-0.89 | -0.64 | 0.141 | 0.620", "0.00 | 0.00 | 0.000 | 0.175", "0.25 | 0.18 | 0.011 | 0.099", "0.50 | 0.36 | 0.045 | 0.044", "0.75 | 0.54 | 0.100 | 0.011", "1.00 | 0.72 | 0.177 | 0.000", "1.89 | 1.36 | 0.629 | 0.140", "2.85 | 2.05 | 1.406 | 0.598", "3.84 | 2.76 | 2.498 | 1.397", "4.88 | 3.51 | 3.947 | 2.595"]}, "host_crystal": {"primitive_cell_Å": ["3.0779 0.0000 0.0000", "-1.5390 2.6655 0.0000", "0.0000 0.0000 10.0772"], "supercell_matrix": [[0, 4, 0], [2, -1, -1], [-5, -2, 0]], "nearest_image_Å": 12.3, "means_over_directions_in_r²SCAN": {"optical_permittivity": 6.64, "static_permittivity": 10.0, "mean_longitudinal_optical_phonon_meV": 121}, "masses_of_one_band_and_valley_in_HSE06": {"electron": {"density_of_states": 0.35, "harmonic_mean": 0.34}, "hole": {"density_of_states": 1.6, "harmonic_mean": 0.68}}}, "notes_on_the_results": {"notes_with_values_in_HSE06_unless_they_name_another_method": ["The search for starts, in HSE06 or r²SCAN, met a state well under its own lowest V_Si–v_Si(0), at this charge or another, in which the host had rearranged further or another defect had formed. That state wasn't taken as a start.", "In the search for starts V_Si–v_Si(0) had another spin within 0.1 eV, so its spin is undecided.", "V_Si–v_Si(0) has opposed moments, and may be a broken-symmetry stand-in for its true spin state.", "In the search for starts V_Si–v_Si(-1) had another spin within 0.1 eV, so its spin is undecided."]}, "run_times": ["HSE06 relaxation and search for lower electronic states in our DFT code, 3 runs (159 atoms): 25 to 36 s each on one H100.", "HSE06 in our DFT code: both charges' relaxations, the points of both curves, and the searches for lower electronic states (159 atoms): 259 s on one H100.", "HSE06 relaxation of the perfect supercell, and band edges in the primitive cell, in our DFT code (160 atoms): 12 s on one H200.", "HSE06 electron–phonon couplings with the band edges in our DFT code (159 atoms): 147 s on one H100.", "DD-r²SCAN in our DFT code: both charges' relaxations, the points of both curves, and the searches for lower electronic states (159 atoms): 285 s on one H100.", "DD-r²SCAN relaxation of the perfect supercell, and band edges in the primitive cell, in our DFT code (160 atoms): 15 s on one H100.", "HISS in our DFT code: both charges' relaxations, the points of both curves, and the searches for lower electronic states (159 atoms): 339 s on one H100.", "HISS relaxation of the perfect supercell, and band edges in the primitive cell, in our DFT code (160 atoms): 33 s on one H200.", "r²SCAN in our DFT code: both charges' relaxations, the points of both curves, and the searches for lower electronic states (159 atoms): 2,842 s on 32 vCPUs (Intel Xeon).", "r²SCAN relaxation of the perfect supercell, and band edges in the primitive cell, in our DFT code (160 atoms): 17 s on 32 vCPUs (AMD EPYC)."]}